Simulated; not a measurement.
{"series": "the O 1s line of O that is bonded to two Si and one Y at an interface, from that of the amorphous Y₂O₃ there, by the stack", "what_changes": "the stack, and the atom's own place and strain", "about": "These values are gathered from the members' own records, and the series may have further members that aren't given here. A pair of members is compared in the methods that have both. The methods disagree on it if two put it in opposite orders, each by more than any stated margin, and it's otherwise too close to tell if one is within that margin. Signs are counted likewise. A percentage is null where the mean size is within the margin. Agreement between methods doesn't show that they're right.", "quantities": [{"quantity": "its shift, in eV", "methods_and_checks": ["XPS binding energies by ΔSCF in VASP 6.6.1, with plane waves to 420 eV and PAW potentials, in the screened hybrid HSE06, the meta-GGA r²SCAN and the GGA PBEsol, each self-consistent. A binding energy is the total energy with one core electron taken from one atom, less the ground state's, with the atoms held. The valence electrons relax about the hole. The hole is spherical and has no spin, and the other core electrons are frozen, so there are no multiplets, spin–orbit splittings, satellites or widths. The structures were relaxed beforehand in our DFT code's HSE06. The runs have the one k-point (¼, ¼, ¼). The electron leaves the cell, and the hole's periodic images are removed by this study's own solution of Komsa and Pasquarello's model, with the layers' calculated optical permittivities. That leaves a lone hole at its nearest interface, with the thick layer on each side going on for ever, and with any layer of under 8.5 Å between them as it is. No layer has free carriers. Each binding energy is calculated as a difference from the same line in a gas, and put on an absolute scale by the measured O 1s at 539.9 eV in H₂O (as given in Huang, J. Chem. Theory Comput., 20, 7990, 2024). A shift uses no measured value. The valence edge of amorphous Y₂O₃ is its bulk's, at the layer's middle in the clean stack, in each functional's own bands, and a crystal's includes spin–orbit coupling. Its distance from this cell's last filled level is our DFT code's, with r²SCAN's for PBEsol. A measurement from the Fermi level is higher by that level's height over the edge. Against measurements, this study's HSE06 values (r²SCAN's at metals) were off on average by 0.32 eV (28.4%) in 55 shifts of atoms at interfaces or defects (with the right sign in 50 of the 51 of 0.3 eV or more), 0.33 eV (12.1%) in 16 shifts between layers (with the right sign in 16 of the 16 of 0.3 eV or more) and 0.42 eV (42% of a typical shift of 1 eV) in 38 lines counted from another element's or from a metal's Fermi level. Our marks are 25% with nine right signs in ten for each of the first two groups, and 0.5 eV for the third. By those, the first misses. Without GeO₂'s values, whose miss led us to change Ge's PAW file, the first group was 0.29 eV (26.6%) off, and the first misses. 49 more measured values have no calculated one. A measured peak's assignment to a bonding is itself often inferred, and some were measured on another shell, as Ga's and Ge's 3d. Of the shifts in the first two groups, O's 12 were 0.50 eV (32.1%) off. As a test of the frozen core, HSE06's shifts between gas molecules were set against all-electron ΔSCF in PySCF: O 1s was, on average over 15 shifts, 0.02 eV (1%) off. Each value is one atom's, in one small model, and atoms of one bonding differ by a few tenths of an eV in a glass. The core is frozen but for the hole."], "members": [{"member": "O170 in a stack of amorphous Y₂O₃ on amorphous SiO₂, 1.3 Å into the amorphous SiO₂ from interface 1", "HSE06": 3.72, "r²SCAN": 3.69, "PBEsol": 3.43}, {"member": "O75 in a stack of amorphous Y₂O₃ on amorphous SiO₂, 1.2 Å into the amorphous SiO₂ from interface 2", "HSE06": 3.03, "r²SCAN": 3.01, "PBEsol": 2.82}], "agreement": {"margin": 0.1, "all methods": {"on_each_member's_sign": {"agree": 2, "disagree": 0}, "on_each_pair's_order": {"agree": 1, "disagree": 0}}, "r²SCAN against HSE06": {"on_each_member's_sign": {"agree": 2, "disagree": 0}, "on_each_pair's_order": {"agree": 1, "disagree": 0}, "mean_difference": -0.025, "mean_absolute_difference_as_percent_of_the_mean_size": 0.7, "mean_absolute_difference_in_changes_between_members_as_percent_of_their_mean_size": 1.4}, "PBEsol against HSE06": {"on_each_member's_sign": {"agree": 2, "disagree": 0}, "on_each_pair's_order": {"agree": 1, "disagree": 0}, "mean_difference": -0.25, "mean_absolute_difference_as_percent_of_the_mean_size": 7.4, "mean_absolute_difference_in_changes_between_members_as_percent_of_their_mean_size": 11.6}}}]}